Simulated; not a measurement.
{"formula": "AlP", "space_group": "P6_3mc", "property": "piezoelectric response", "method": {"name": "r²SCAN, from the Berry phases and stresses of strained cells, the Born charges and the vibrations at Γ, at 0 K", "program": "dft", "known_error": "In our tests of r²SCAN on three crystals like wurtzite, d₃₃ was 2 to 20% from the measured one, and a soft crystal's coefficients, or those whose electrons' and atoms' parts largely cancel, can be much further off."}, "notes": ["The coefficients are the independent ones of one domain, in Voigt's notation, with x along a and y in the plane of a and b. e is for a held strain, and d for a free crystal. Both change sign in the inverted crystal.", "The remaining notes are on the crystal's structure and ground state.", "The gap in r²SCAN is typically 20 to 30% too narrow, by our tests."], "caution": "Some of these results are doubtful; see the notes after them.", "structure": {"cell": {"a": 3.868, "c": 6.35}, "sites": [["Al", "2b", "1/3", "2/3", 0], ["P", "2b", "1/3", "2/3", 0.3748]], "relaxed_in": "r²SCAN", "starting_structure": "a calculated one from the Alexandria database"}, "values": {"largest_longitudinal_e_C_per_m2": 0.1, "largest_longitudinal_d_pC_per_N": 0.7, "largest_shear_d_pC_per_N": 1.4, "size_of_hydrostatic_d_pC_per_N": 0.1, "largest_longitudinal_g_mV_m_per_N": 8.4, "largest_thickness_coupling_k2_percent": 0.1, "largest_shear_thickness_coupling_k2_percent": 0.1, "largest_clamped_film_e31f_C_per_m2": 0.09, "largest_harvesting_figure_GPa": 0.1, "e_C_per_m2": {"e15": -0.06, "e31": -0.07, "e33": 0.1}, "d_pC_per_N": {"d15": -1.4, "d31": -0.4, "d33": 0.7}, "elastic_constants_GPa": {"C11": 164, "C12": 61.6, "C13": 44.1, "C33": 186, "C44": 41.0}}, "ground_state": {"method": "r²SCAN", "program": "dft", "energy_above_hull_meV_per_atom": 5, "magnetic_order": "none"}, "notes_on_the_results": {"notes": ["The longitudinal e is largest in size along c, at +0.10 C/m². Of that, −0.73 comes from the electrons with the atoms held, and +0.83 from the atoms' shifts, which follow the vibration at 433 cm⁻¹ (53% Al and 47% P, by kinetic energy).", "A plate's most nearly longitudinal thickness vibration has a coupling k² of up to 0.1%, with the plate's normal along c. Along it, the static permittivity with the cell held is 10.0, and the stiffness against stretching is 186 GPa. A shear thickness vibration's k² is up to 0.1%, with the normal along any direction 32° from c. Its motion is along (x, y, z) = (0.92, 0.00, −0.40) if the normal lies between x and z, with an e of 0.07 C/m² in size and a stiffness at zero field of 58.7 GPa. The static permittivity along that normal is 9.8.", "In a film that its substrate holds in the plane, the transverse coefficient e₃₁,f, which is the charge on its faces for a stretch in the plane, is up to 0.09 C/m² in size, with the film's normal along any direction 64° from c. With that normal, e₃₁,f is +0.09 C/m² for a stretch along (x, y, z) = (−0.44, 0.00, 0.90) if the normal lies between x and z, against −0.01 for one across that. Of the +0.09, −0.65 comes from the electrons with the atoms held, and +0.74 from the atoms' shifts, to which the vibration at 438 cm⁻¹ (53% Al and 47% P, by kinetic energy) gives +0.53. The harvesting figure e₃₁,f²/ε is up to 0.10 GPa, with the normal along any direction 64° from c, where the film's relative permittivity is 9.5.", "In size, the largest longitudinal d is 0.7 pC/N, along c. The largest voltage coefficient g of a plate with electrodes on its faces, which is d over the free crystal's permittivity, both along its normal, is 8.4 mV m/N, along c. The largest shear coefficient of any cut is 1.4 pC/N in size, with the field along any direction normal to c, and the shear in a plane that contains the field. The hydrostatic coefficient, which is the polarisation that an equal pressure on all sides gives, is 0.1 pC/N in size. For a field along the polar axis, in whichever sense gives the larger result, the least of the three principal strain coefficients is −0.4 pC/N. That is no further from zero than its error of 0.8 pC/N, so its sign isn't settled.", "The electrons' and the atoms' parts largely cancel, so e and the figures that follow from it are rough.", "The remaining notes are on the crystal's structure and ground state.", "The crystal lies 5 meV per atom above another structure of this formula, a measured one (COD 9008831) in space group F-43m."]}, "run_times": {"this_property": ["r²SCAN DFPT Γ-point phonons, permittivity and Born charges with their ground state (4 atoms, 245 k-points, 486-point k-mesh for the density and further k-points of its own for the field's response): 30 s on 4 vCPUs (AMD EPYC).", "r²SCAN single point with Berry-phase polarisation, 5 runs (4 atoms, 196 k-points): 6 to 7 s each on 4 vCPUs (AMD EPYC), summing to 32 s.", "Together these used 4.1 vCPU-minutes."]}}